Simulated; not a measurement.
{"formula": "CdP2", "space_group": "P4_32_12", "property": "the electronic and static permittivities, Born charges and optical vibrations at Γ", "method": {"name": "the dielectric response, starting from the crystal as relaxed in r²SCAN+rVV10", "program": "our DFT code", "run_in": "r²SCAN+rVV10", "as_run": ["Our DFT code calculated the response to a field by perturbation theory in r²SCAN, and the vibrations at Γ from displacements in r²SCAN+rVV10, for the relaxed crystal."], "by_quantity": ["birefringence: r²SCAN, of the electrons alone, at long wavelengths; in size", "electronic permittivity: r²SCAN", "refractive index: r²SCAN, of the electrons alone, at long wavelengths"], "in_general": "Perturbation theory gives the electronic permittivity and, except in most magnets, the Born charges. Where it can't take the ground state's functional, another stands in. Harmonic vibrations give the ions' part. Against measurements, r²SCAN's electronic permittivity was typically 5% off (HSE06's 2%), at worst 31% high or 66% low, and the top frequency 3%. Across 120 crystals, r²SCAN's static permittivity was typically 4% off below 20, and 21% above. Our DFT code gives the electrons' response and force constants. A repeat uses VASP. Our own scripts take slopes where runs give only forces or Berry phases, impose symmetry and sum rules, find the modes, and apply Gonze and Lee's formulas."}, "notes": ["Our DFT code calculated the response to a field by perturbation theory in r²SCAN, and the vibrations at Γ from displacements in r²SCAN+rVV10, for the relaxed crystal."], "values": {"electronic_permittivity": "8.92 (in r²SCAN)", "static_permittivity": 10.6, "refractive_index": "2.987 (in r²SCAN)", "birefringence": "0.092 (in r²SCAN)", "lowest_optical_vibration_at_Γ_in_cm⁻¹": 39, "highest_vibration_at_Γ_without_the_longitudinal_shift_in_cm⁻¹": 471, "highest_vibration_at_Γ_with_the_longitudinal_shift_in_cm⁻¹": 471}, "structure": {"cell": {"a": 5.29, "c": 19.788}, "sites": [["Cd", "8b", 0.125, 0.3484, 0.2019], ["P", "8b", 0.0213, 0.0216, 0.626], ["P", "8b", 0.1927, 0.7161, 0.4349]], "relaxed_in": "r²SCAN+rVV10", "starting_structure": "a calculated one from the Materials Project"}, "notes_on_the_results": {"notes": ["Electronic permittivity ε∞, with the ions held: 9.10 in the plane of a and b and 8.56 along c, with a mean of 8.92. Well below the gap and above the vibrations, the mean gives a refractive index of 2.987, and the birefringence is 0.092, with the lower index for a field along c.", "Born charges in e, as means over directions: Cd +1.79 (principal values +1.41, +1.80 and +2.18), P1 −0.98 (principal values −1.33, −1.28 and −0.32), P2 −0.82 (principal values −1.33, −1.06 and −0.06).", "Static permittivity, with the ions free and the cell held: 10.8 in the plane of a and b and 10.4 along c, with a mean of 10.6. Of the 1.70 that the ions add to the mean, 0.55 comes from the vibration at 182 cm⁻¹ (kinetic energy 64% P and 36% Cd), 0.41 from that at 207 cm⁻¹ (64% P and 36% Cd) and 0.18 from that at 116 cm⁻¹ (81% P and 19% Cd). The polar vibrations' mean frequency, weighted by what each adds and taken over inverse squares, is 169 cm⁻¹. That leaves out those under 76 cm⁻¹, which together add only 0.08.", "Optical vibrations at Γ, without the longitudinal shift, run from 39 to 471 cm⁻¹, and number 69. The lowest one's kinetic energy is 70% Cd and 30% P, and the highest one's 100% P. With the field that a long polar wave brings, the highest frequency in any direction is 471 cm⁻¹."]}, "run_times": {"this_calculation": ["Our DFT code, r²SCAN+rVV10 finite-difference Γ-point phonons with their ground state (24 atoms, 32 k-points): 6.9 min on 16 vCPUs (AMD EPYC).", "Our DFT code, r²SCAN DFPT permittivity and Born charges with their ground state (24 atoms, 32 k-points, 400-point k-mesh for the field's response in a reduced basis): 2.9 min on 16 vCPUs (AMD EPYC).", "Together these used 2.6 vCPU-hours."]}}